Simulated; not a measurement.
{"formula": "Sm3MnGaS7", "space_group": "P6_3", "property": "lattice thermal conductivity", "of": {"temperature_K": 300}, "method": {"name": "the phonons' Boltzmann equation with three-phonon, four-phonon and isotope scattering but none by spins, and wave-like tunnelling between branches, on forces from r²SCAN", "program": "Our DFT code, phono3py 4.13 and FourPhonon 1.3, with our own scripts for the force constants", "known_error": "In our test of r²SCAN near 300 K on 44 crystals that are bonded in three dimensions, it lay typically 13% above single crystals' measured values and 50% above polycrystals', and one in ten was off by a factor of 2. None of those was a metal or a magnet, or held hydrogen."}, "notes": ["The crystal is taken as perfectly ordered, and any mixing of its elements on one kind of site, as in a solid solution, would usually lower the conductivity, and greatly if their masses differ widely.", "The conductivity is a mean over directions, for the perfect lattice as it is at 0 K, whether or not that survives to this temperature.", "The force constants were fitted to the forces in 58 randomly displaced supercells, with Born charges found by perturbation theory in our DFT code with PBEsol+U, on the crystal as relaxed in that, with a U of 3.9 eV on Mn.", "The forces are those of the antiferromagnetic state that was calculated, at 0 K. Heat that the spins carry is left out, and so is their scattering of phonons. That scattering would lower the lattice's part, above all where the spins are disordered. In our test at 300 K, MnF₂, MnO and MnTe, and NiO and Fe₂O₃ with a U, came out at 0.7 to 1.4 times their measured conductivities, but Cr₂O₃ at 3.4 times.", "The strongest bonds set the cubic forces' share, which says little of a loosely held atom.", "The carriers' medians are weighted by the heat that each mode carries, and that of the free path needn't be the product of the other two. These medians follow whichever modes still carry the heat, so more scattering can raise them.", "Branches are counted from the lowest at each wavevector.", "The phonons' mesh has 225 wavevectors, and a listed mode's share of the heat is that of all its equivalent wavevectors together. The modes nearest Γ also stand for the longer waves that the mesh misses, so their shares, and those of the lowest frequencies, depend on the mesh.", "Tunnelling between branches is in the conductivity, and is left out of the shares of the heat and of the medians.", "The 4f levels of Sm, which scatter phonons and hold heat in a real crystal, are left out.", "An element's sites are numbered in the order in which the structure lists them.", "The heat capacity and the diffusivity too are the vibrations' alone.", "Wavevectors q are in the reciprocal axes of the conventional cell.", "Our tests of these vibrations against measurement had no crystal with a partly filled 4f shell in the core.", "The remaining notes are on the crystal's structure and ground state.", "Sm is calculated as trivalent, with its 4f electrons held in the core, so their moment and levels are left out. Its PAW file is pslibrary's, regenerated with an added f projector that was set by agreement with VASP.", "Sm's empty 4f level may really lie below the conduction band, and narrow the gap.", "r²SCAN can choose the wrong magnetic order, or give one to a crystal that really has none."], "caution": "The crystal's structure or ground state is in some doubt; see the notes after the results.", "values": {"conductivity_W_per_m_K": 1.8, "conductivity_by_axis_W_per_m_K": {"a": 1.5, "b": 1.5, "c": 2.4}, "isotopically_pure_conductivity_W_per_m_K": 1.8, "conductivity_in_100_nm_grains_W_per_m_K": 1.3, "conductivity_by_axis_within_one_100_nm_grain_W_per_m_K": {"a": 1.0, "b": 1.0, "c": 1.7}, "frequency_below_which_heat_is_carried_in_100_nm_grains_cm-1": {"50%": 41, "90%": 105}, "percent_of_heat_by_the_lowest_three_branches_in_100_nm_grains": 73, "lattice_thermal_diffusivity_mm2_per_s": 1.0, "isochoric_heat_capacity_MJ_per_m3_K": 1.76, "heat_carriers": {"median_free_path_nm": 48, "median_speed_km_per_s": 2.4, "median_lifetime_ps": 15, "percent_of_heat_capacity_that_carries_half_the_heat": 0.42}, "frequency_below_which_heat_is_carried_cm-1": {"50%": 35, "90%": 74}, "percent_of_heat_by_frequency_cm-1": {"0 to 40": 60, "40 to 60": 24, "60 to 80": 7, "80 to 100": 2, "100 to 120": 2, "120 to 140": 1, "over 140": 4}, "percent_of_heat_by_branch": {"1": 31, "2": 26, "3": 24, "4": 3, "5": 2, "6": 1, "7 to 72": 12}, "modes_that_carry_the_most_heat": [{"branch": 3, "at": "q = (1/5, 0, 1/9)", "equivalent_wavevectors": 12, "frequency_cm-1": 45, "speed_km_per_s": 3.7, "lifetime_ps": 14, "percent_of_heat": 8.3}, {"branch": 3, "at": "q = (1/5, 0, 0)", "equivalent_wavevectors": 6, "frequency_cm-1": 35, "speed_km_per_s": 3.8, "lifetime_ps": 20, "percent_of_heat": 7.4}, {"branch": 1, "at": "q = (1/5, 0, 1/9)", "equivalent_wavevectors": 12, "frequency_cm-1": 22, "speed_km_per_s": 2.2, "lifetime_ps": 33, "percent_of_heat": 6.6}, {"branch": 1, "at": "q = (1/5, 0, 0)", "equivalent_wavevectors": 6, "frequency_cm-1": 21, "speed_km_per_s": 2.5, "lifetime_ps": 38, "percent_of_heat": 6.3}, {"branch": 3, "at": "q = (0, 0, 1/9)", "equivalent_wavevectors": 2, "frequency_cm-1": 26, "speed_km_per_s": 4.2, "lifetime_ps": 52, "percent_of_heat": 6.3}, {"branch": 2, "at": "q = (1/5, 0, 1/9)", "equivalent_wavevectors": 12, "frequency_cm-1": 27, "speed_km_per_s": 2.5, "lifetime_ps": 23, "percent_of_heat": 6.0}, {"branch": 2, "at": "q = (1/5, 0, 0)", "equivalent_wavevectors": 6, "frequency_cm-1": 22, "speed_km_per_s": 2.7, "lifetime_ps": 30, "percent_of_heat": 5.7}, {"branch": 1, "at": "q = (1/5, 0, 2/9)", "equivalent_wavevectors": 12, "frequency_cm-1": 34, "speed_km_per_s": 2.4, "lifetime_ps": 20, "percent_of_heat": 3.6}], "heat_capacity_weighted_anharmonic_linewidth_percent_of_frequency": 2.4, "cubic_forces_at_classical_thermal_displacements_percent_of_harmonic": 18, "four_phonon_percent_of_heat_carrying_phonons_scattering": 4, "tunnelling_percent_of_conductivity": 12}, "structure": {"cell": {"a": 9.863, "c": 6.159}, "sites": [["Sm", "6c", 0.1511, 0.3781, 0], ["Mn", "2a", 0, 0, 0.31], ["Ga", "2b", "1/3", "2/3", 0.4223], ["S", "2b", "1/3", "2/3", 0.7868], ["S", "6c", 0.1, 0.2398, 0.5751], ["S", "6c", 0.0928, 0.5728, 0.2692]], "relaxed_in": "r²SCAN", "starting_structure": "a calculated one from the Materials Project"}, "ground_state": {"method": "r²SCAN", "program": "our DFT code", "energy_above_hull_meV_per_atom": 0, "magnetic_order_without_4f_moments": "antiferromagnetic"}, "notes_on_the_results": {"notes": ["The conductivity would be 4% higher without four-phonon scattering, and unchanged in the relaxation-time approximation.", "Our own correction for the longest sound waves, which phono3py's mesh samples poorly, gives 18% of the conductivity.", "The grains' walls are taken to scatter every phonon. The conductivity in grains includes 0.22 W/(m K) of tunnelling, which was calculated again with the walls' scattering added to the modes' widths. The values by axis within one grain include tunnelling.", "Tunnelling isn't calculated again for the mean values without four-phonon scattering and with one isotope of each element, but is held at 0.22 W/(m K).", "By the fitted force constants, the lowest optical mode at Γ is 49 cm⁻¹, moving the atoms mostly perpendicular to c, with 86% of its kinetic energy on Sm and 13% on S; and the lowest mode of the waves that double the cell, at M, is 42 cm⁻¹, moving the atoms mostly perpendicular to c, with 73% of its kinetic energy on Sm and 19% on S (11% on S3). A mode can be low because its atoms are heavy, so these shares needn't show which atom is held most loosely.", "A separate calculation of its harmonic spectrum, by frozen waves, found no imaginary mode at its own wavevectors.", "The remaining notes are on the crystal's structure and ground state.", "Without a U, the gap in r²SCAN of a compound with moments on an open d shell can be several times too narrow."]}, "run_times": {"this_property": ["Drawing of randomly displaced supercells: 2 s on 4 vCPUs (AMD EPYC).", "Our DFT code, r²SCAN single point, 62 runs (spin-polarised): from 17 s (72 atoms, 3 k-points) to 2.4 min (120 atoms, 12 k-points) on 16 vCPUs, summing to 42 min.", "Our DFT code, PBEsol+U single point (24 atoms, 36 k-points, spin-polarised): 62 s on 4 vCPUs (AMD EPYC).", "Our DFT code, PBEsol+U single point (24 atoms, 96 k-points, spin-polarised): 34 s on 16 vCPUs (AMD EPYC).", "Our DFT code, PBEsol+U relaxation (24 atoms, 36 k-points, spin-polarised, 8 steps): 2.2 min on 16 vCPUs (AMD EPYC).", "Our DFT code, PBEsol+U single point with band energies, 5 runs (24 atoms, 96 k-points, spin-polarised): from 42 s (bands at 7 k-points) to 61 s (bands at 30 k-points) on 16 vCPUs (AMD EPYC), summing to 4.4 min.", "Our DFT code, PBEsol+U DFPT permittivity and Born charges with their ground state (24 atoms, 36 k-points, 6×6×6 k-mesh for the field's response in a reduced basis, spin-polarised): 9.0 min on 32 vCPUs (AMD EPYC).", "phono3py and FourPhonon, phonon Boltzmann transport with three-phonon scattering and randomly sampled four-phonon processes, after a fit of force constants to given forces (24 atoms, 225 three-phonon q-points): 2.6 min on 16 vCPUs (AMD EPYC).", "Together these used 19 vCPU-hours."]}}